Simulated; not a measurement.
{"formula": "Ca2MnIr4Si3", "space_group": "P-4m2", "property": "Mössbauer parameters", "of": {"nucleus": "193Ir"}, "method": {"name": "r²SCAN", "program": "dft", "known_error": "These runs use the DFT code's usual PAW data, as the ground state did."}, "notes": ["The hyperfine field rests on the calculated magnetic order, leaves out its orbital and dipolar parts, which can be as large, and isn't given as a value. It has hardly been tested at this nucleus, and may be several times off.", "Spin–orbit coupling is left out, which can move the gradients at and beside Ir. In our tests it moved some heavy elements' by next to nothing, and Bi's in Bi₂Se₃ by over half.", "The gradients are those of the magnetic state, whose order, uneven filling of the orbitals or slight distortion can give a site a gradient or an asymmetry that the structure's symmetry forbids.", "The remaining notes are on the crystal's structure and ground state.", "r²SCAN can give a metal moments that are too large, or that the real one lacks, and can choose the wrong order."], "structure": {"cell": {"a": 4.117, "c": 9.987}, "sites": [["Ca", "2g", 0, 0.5, 0.2515], ["Mn", "1a", 0, 0, 0], ["Ir", "1c", 0.5, 0.5, 0.5], ["Ir", "1d", 0, 0, 0.5], ["Ir", "2g", 0, 0.5, 0.865], ["Si", "1b", 0.5, 0.5, 0], ["Si", "2g", 0, 0.5, 0.6246]], "relaxed_in": "r²SCAN", "starting_structure": "a calculated one from the Alexandria database"}, "values": {"sites": {"Ir1": {"isomer_shift_mm_per_s": 0.1, "quadrupole_splitting_mm_per_s": 3.14, "Vzz_1e21_V_per_m2": 20.4, "asymmetry": 0, "Vzz_axis": "along c", "contact_hyperfine_field_T": null}, "Ir2": {"isomer_shift_mm_per_s": 0.04, "quadrupole_splitting_mm_per_s": 2.97, "Vzz_1e21_V_per_m2": 19.3, "asymmetry": 0, "Vzz_axis": "along c", "contact_hyperfine_field_T": null}, "Ir3": {"isomer_shift_mm_per_s": 1.6, "quadrupole_splitting_mm_per_s": -2.96, "Vzz_1e21_V_per_m2": -17.8, "asymmetry": 0.7, "Vzz_axis": "along c (towards a neighbouring Si)", "contact_hyperfine_field_T": null}}, "mean_isomer_shift_mm_per_s": 0.84}, "ground_state": {"method": "r²SCAN", "program": "dft", "energy_above_hull_meV_per_atom": 0, "magnetic_order": "antiferromagnetic"}, "notes_on_the_results": {"notes": ["The parameters are for atoms at rest. Velocities are for the γ ray of 73 keV. The splitting has the sign of eQVzz, for the ground level's tabulated quadrupole moment Q of +751 mb (Stone, IAEA, INDC(NDS)-0833, 2021). A site's number counts its element's sites in the structure's order.", "At Ir1 the calculation gives a contact hyperfine field of zero.", "At Ir2 the calculation gives a contact hyperfine field of size 46.4 T.", "At Ir3 the calculation gives a contact hyperfine field of zero.", "By Löwdin's projections in the DFT code, Ir1's d orbitals hold 8.14 electrons, and dxy + dx²−y² − (dxz + dyz)/2 − dz² is −0.25, with z along the axis of Vzz; Ir2's d orbitals hold 8.14 electrons, and dxy + dx²−y² − (dxz + dyz)/2 − dz² is −0.25, with z along the axis of Vzz; Ir3's d orbitals hold 8.24 electrons, and dxy + dx²−y² − (dxz + dyz)/2 − dz² is +0.13, with z along the axis of Vzz. These counts move charge from anions to cations, so they compare only between sites with like neighbours, and to about 0.03 electron. A positive imbalance makes Vzz more positive, but uneven p orbitals, which aren't counted, often outweigh it.", "The isomer shift is against Ir metal, from the density at the nucleus by a straight line that is fitted to the measured shifts of 7 sites. So few sites make the known error itself unsure, and five of them are complex ions, which we calculated in salts of our own choice."]}, "run_times": {"this_property": ["r²SCAN single point with electric field gradients (20 atoms, 576 k-points, spin-polarised): 2.1 min on 16 vCPUs (Intel Xeon).", "r²SCAN single point with electric field gradients on a coarser k-mesh as a check (20 atoms, 294 k-points, spin-polarised): 3.2 min on 4 vCPUs (Intel Xeon).", "r²SCAN single point (20 atoms, 294 k-points, spin-polarised): 2.1 min on 16 vCPUs (Intel Xeon).", "Together these used 80 vCPU-minutes."]}}